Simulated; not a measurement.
{"formula": "La3Ir2Ge4", "space_group": "C2/m", "property": "orbital make-up of the electronic states", "method": {"name": "r²SCAN, with Löwdin's projections of the states", "program": "our DFT code", "known_error": "In our tests on 61 crystals, our DFT code and VASP agreed within 0.05 eV on a centre and 1 point on a share nine times in ten, but another choice of orbitals often changes a share by 10 to 60% of itself, and typically moves a centre by 0.1 eV, or by 0.3 for an early metal's d and 0.7 for a metal's p."}, "notes": ["Our DFT code projects the states on free atoms' orbitals, made orthogonal by Löwdin's method, and our own script averages over energy, so counts and shares are approximate.", "A shell's centre is the mean energy of the middle 80% of its filled states, over all its element's atoms, and its marks are the means around their 10% and 90% points. Its count includes its share of the bonds, so a formally empty shell has one too.", "Energies are from the Fermi level, and states are counted down to −12 eV, or −17 for La 5d, Ge 4s and Ge 4p. A shell may have gaps between its marks, so its centre is a mean and needn't be a level. Weight in a distant band can pull a mark far out, and the centre too.", "Densities of states are of both spins, and are converged to about 5%, except beside narrow peaks and in dips. Those at the Fermi level are averaged over about 0.1 eV, so beside a steep edge they take in its tail.", "The rest of the states lies in shells that aren't named, such as most elements' outer s, or in no orbital, as between the atoms. Most metals' empty p shells aren't projected on, so their neighbours' counts and shares take in part of that weight.", "The d shell of La is wide enough to take in part of the neighbours' states, so its weight in the filled states and at the Fermi level can be too high.", "The f shell of La is empty in the free atom, so its count is mixed in from other states, and its weight in the filled states and at the Fermi level depends much on the projection.", "These states are calculated without spin–orbit coupling, which would split Ir 5d."], "values": {"filled_shells": {"La 5d": {"electrons_per_atom": 2.2, "centre_eV": -2.55, "lower_mark_eV": -7.9, "upper_mark_eV": -0.4}, "La 4f": {"electrons_per_atom": 0.2, "centre_eV": -1.76, "lower_mark_eV": -5.2, "upper_mark_eV": -0.2}, "Ir 5d": {"electrons_per_atom": 8.0, "centre_eV": -3.05, "lower_mark_eV": -5.1, "upper_mark_eV": -1.2}, "Ge 4s": {"electrons_per_atom": 1.4, "centre_eV": -8.82, "lower_mark_eV": -10.0, "upper_mark_eV": -4.4}, "Ge 4p": {"electrons_per_atom": 2.7, "centre_eV": -2.99, "lower_mark_eV": -5.7, "upper_mark_eV": -0.8}}, "states_at_the_fermi_level_per_eV_per_atom": 0.4, "mean_states_per_eV_per_atom_in_ranges_from_the_fermi_level": {"−1.5 to 0 eV": 0.59, "−0.3 to 0 eV": 0.41, "0 to 0.3 eV": 0.42, "0 to 1.5 eV": 0.56}, "shares_at_the_fermi_level_percent": {"La 5d": 48, "Ge 4p": 20, "Ir 5d": 17, "La 4f": 6, "Ge 4s": 2, "the rest": 6}, "states_at_the_fermi_level_per_eV_per_atom_of_its_element": {"La 5d": 0.59, "La 4f": 0.074, "Ir 5d": 0.31, "Ge 4s": 0.022, "Ge 4p": 0.18}}, "structure": {"cell": {"a": 11.626, "b": 4.338, "c": 8.473, "beta": 109.66}, "sites": [["La", "2a", 0, 0, 0], ["La", "4i", 0.3869, 0, 0.3099], ["Ir", "4i", 0.3017, 0, 0.6362], ["Ge", "4i", 0.1073, 0, 0.3929], ["Ge", "4i", 0.2886, 0, 0.9234]], "relaxed_in": "r²SCAN", "starting_structure": "a calculated one from the Alexandria database"}, "ground_state": {"method": "r²SCAN", "program": "our DFT code", "energy_above_hull_meV_per_atom": 34, "magnetic_order": "none"}, "notes_on_the_results": {"notes": ["Within 1.5 eV of the Fermi level the density of states, per eV and atom and averaged over about 0.1 eV, is highest (0.88) at −0.95 eV. Within 1.5 eV of the Fermi level it is lowest (0.40) at −0.15 eV.", "The remaining notes are on the crystal's structure and ground state.", "Another structure of this formula, one from Alexandria in space group C2/m too but with its atoms arranged differently, lies 18 meV per atom below the crystal."]}, "run_times": {"this_property": ["Our DFT code, r²SCAN single point with density of states (9 atoms, 405 k-points, 2,304-point k-mesh for the density of states): 52 s on 16 vCPUs (AMD EPYC)."]}}